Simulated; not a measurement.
{"series": "added X (15.6 per nm², or 2 for each (1×1) cell of the unreconstructed face), on bare Si(111), with adatoms and rest atoms (2×2)", "what_changes": "the halogen X", "about": "These values are gathered from the members' own records, and the series may have further members that aren't given here. A pair of members is compared in the methods that have both. The methods disagree on it if two put it in opposite orders, each by more than any stated margin, and it's otherwise too close to tell if one is within that margin. Signs are counted likewise. A percentage is null where the mean size is within the margin. Agreement between methods doesn't show that they're right.", "quantities": [{"quantity": "the mean energy of 1/2 X₂(g) → X(surface), in eV", "methods_and_checks": ["r²SCAN+rVV10, on the lowest structures that a search on learned potentials and DFT's relaxations found. A mean or a change counts from the starting surface. RPBE, rev-vdW-DF2 and HSE06 are single points on the r²SCAN+rVV10 structures and lattice, and of those only rev-vdW-DF2 has dispersion. The cell keeps the untreated lattice, so a modified layer can be strained. Energies have no zero-point, thermal or spin–orbit terms, and none is a barrier. Against measurements, r²SCAN+rVV10 overbound atoms on metals by a mean 12% of their bonds (28% for halogens), where RPBE erred by 5%, and its shifts of levels were off by 38%. Both missed our marks. No binding energy was checked on a semiconductor."], "members": [{"member": "F", "note": "Back bonds broken in the cell: 24. Added atoms that lie beneath a neighbour: 0. Atoms other than H, N, O, S and halogens that lie over 1.2 Å from the starting places that they best match: 14 Si (up to 3.1 Å; 4 lifted by over 1.5 Å, and at most 1.9). With so many moved, another matching of the atoms could give far fewer broken and new bonds. New bonds among the surface's own atoms: 12 Si–Si.", "r²SCAN+rVV10": -4.46, "RPBE": -3.99, "rev-vdW-DF2": -4.21, "HSE06": -4.35}, {"member": "Cl", "note": "Back bonds broken in the cell: 19. Added atoms that lie beneath a neighbour: 0. Atoms other than H, N, O, S and halogens that lie over 1.2 Å from the starting places that they best match: 7 Si (up to 5.8 Å; 4 lifted by over 1.5 Å, and at most 4.2). New bonds among the surface's own atoms: 7 Si–Si.", "r²SCAN+rVV10": -2.05, "RPBE": -1.59, "rev-vdW-DF2": -1.89, "HSE06": -1.85}, {"member": "Br", "note": "Back bonds broken in the cell: 15. Added atoms that lie beneath a neighbour: 0. Atoms other than H, N, O, S and halogens that lie over 1.2 Å from the starting places that they best match: 6 Si (up to 6.5 Å; 6 lifted by over 1.5 Å, and at most 5.1). New bonds among the surface's own atoms: 3 Si–Si.", "r²SCAN+rVV10": -1.58, "RPBE": -1.08, "rev-vdW-DF2": -1.44, "HSE06": -1.36}], "agreement": {"margin": 0.03, "all methods": {"on_each_member's_sign": {"agree": 3, "disagree": 0}, "on_each_pair's_order": {"agree": 3, "disagree": 0}}, "RPBE against r²SCAN+rVV10": {"on_each_member's_sign": {"agree": 3, "disagree": 0}, "on_each_pair's_order": {"agree": 3, "disagree": 0}, "mean_difference": 0.477, "mean_absolute_difference_as_percent_of_the_mean_size": 17.7, "mean_absolute_difference_in_changes_between_members_as_percent_of_their_mean_size": 1.4}, "rev-vdW-DF2 against r²SCAN+rVV10": {"on_each_member's_sign": {"agree": 3, "disagree": 0}, "on_each_pair's_order": {"agree": 3, "disagree": 0}, "mean_difference": 0.183, "mean_absolute_difference_as_percent_of_the_mean_size": 6.8, "mean_absolute_difference_in_changes_between_members_as_percent_of_their_mean_size": 3.8}, "HSE06 against r²SCAN+rVV10": {"on_each_member's_sign": {"agree": 3, "disagree": 0}, "on_each_pair's_order": {"agree": 3, "disagree": 0}, "mean_difference": 0.177, "mean_absolute_difference_as_percent_of_the_mean_size": 6.6, "mean_absolute_difference_in_changes_between_members_as_percent_of_their_mean_size": 3.8}}}, {"quantity": "the rise of the vacuum level over the slab's inside, in eV", "methods_and_checks": ["r²SCAN+rVV10, on the lowest structures that a search on learned potentials and DFT's relaxations found. A mean or a change counts from the starting surface. RPBE, rev-vdW-DF2 and HSE06 are single points on the r²SCAN+rVV10 structures and lattice, and of those only rev-vdW-DF2 has dispersion. The cell keeps the untreated lattice, so a modified layer can be strained. Energies have no zero-point, thermal or spin–orbit terms, and none is a barrier. Against measurements, r²SCAN+rVV10 overbound atoms on metals by a mean 12% of their bonds (28% for halogens), where RPBE erred by 5%, and its shifts of levels were off by 38%. Both missed our marks. No binding energy was checked on a semiconductor. A rebuilt layer's shift of levels depends on the structure that its search ended in, which all the methods share. In 76 such layers a second search moved it by a mean 22% (0.24 eV) in r²SCAN+rVV10, and by up to 2 eV, with a change of sign. It moved 78 plain overlayers' shifts by a mean 4%, and seven of those by 0.05 to 0.5 eV."], "members": [{"member": "F", "r²SCAN+rVV10": 1.2, "RPBE": 1.17, "rev-vdW-DF2": 1.24, "HSE06": 1.39}, {"member": "Cl", "r²SCAN+rVV10": 1.01, "RPBE": 0.99, "rev-vdW-DF2": 1.02, "HSE06": 1.18}, {"member": "Br", "r²SCAN+rVV10": 0.94, "RPBE": 0.89, "rev-vdW-DF2": 0.92, "HSE06": 1.09}], "agreement": {"margin": 0.03, "all methods": {"on_each_member's_sign": {"agree": 3, "disagree": 0}, "on_each_pair's_order": {"agree": 3, "disagree": 0}}, "RPBE against r²SCAN+rVV10": {"on_each_member's_sign": {"agree": 3, "disagree": 0}, "on_each_pair's_order": {"agree": 3, "disagree": 0}, "mean_difference": -0.0333, "mean_absolute_difference_as_percent_of_the_mean_size": 3.2, "mean_absolute_difference_in_changes_between_members_as_percent_of_their_mean_size": 11.5}, "rev-vdW-DF2 against r²SCAN+rVV10": {"on_each_member's_sign": {"agree": 3, "disagree": 0}, "on_each_pair's_order": {"agree": 3, "disagree": 0}, "mean_difference": 0.01, "mean_absolute_difference_as_percent_of_the_mean_size": 2.2, "mean_absolute_difference_in_changes_between_members_as_percent_of_their_mean_size": 23.1}, "HSE06 against r²SCAN+rVV10": {"on_each_member's_sign": {"agree": 3, "disagree": 0}, "on_each_pair's_order": {"agree": 3, "disagree": 0}, "mean_difference": 0.17, "mean_absolute_difference_as_percent_of_the_mean_size": 16.2, "mean_absolute_difference_in_changes_between_members_as_percent_of_their_mean_size": 15.4}}}, {"quantity": "the energy to take off SiX₃(g), in eV", "methods_and_checks": ["r²SCAN+rVV10. Each value is one local removal from the lowest structure that a search found, with ligands from within 5 Å. What stays behind was only relaxed, so a value is an upper bound, and can jump by several eV between members with the atom that was within reach and how well its hole heals. All the methods share those structures, so their agreement doesn't make such a jump a trend in etching. None has been checked against a measurement. RPBE, rev-vdW-DF2 and HSE06 are single points on the r²SCAN+rVV10 structures and lattice, and of those only rev-vdW-DF2 has dispersion. The cell keeps the untreated lattice, so a modified layer can be strained. Energies have no zero-point, thermal or spin–orbit terms, and none is a barrier."], "members": [{"member": "F", "note": "Bonds cut: 1 Si–Si. It had 3 of its 3 ligands already.", "r²SCAN+rVV10": 3.15, "RPBE": 2.19, "rev-vdW-DF2": 2.98, "HSE06": 2.75}, {"member": "Cl", "note": "Bonds cut: 1 Si–Si. It had 3 of its 3 ligands already.", "r²SCAN+rVV10": 2.07, "RPBE": 0.93, "rev-vdW-DF2": 2.11, "HSE06": 1.52}, {"member": "Br", "note": "Bonds cut: 1 Si–Si. It had 3 of its 3 ligands already.", "r²SCAN+rVV10": 1.82, "RPBE": 0.67, "rev-vdW-DF2": 1.92, "HSE06": 1.24}], "agreement": {"margin": 0.03, "all methods": {"on_each_member's_sign": {"agree": 3, "disagree": 0}, "on_each_pair's_order": {"agree": 3, "disagree": 0}}, "RPBE against r²SCAN+rVV10": {"on_each_member's_sign": {"agree": 3, "disagree": 0}, "on_each_pair's_order": {"agree": 3, "disagree": 0}, "mean_difference": -1.08, "mean_absolute_difference_as_percent_of_the_mean_size": 46.2, "mean_absolute_difference_in_changes_between_members_as_percent_of_their_mean_size": 14.3}, "rev-vdW-DF2 against r²SCAN+rVV10": {"on_each_member's_sign": {"agree": 3, "disagree": 0}, "on_each_pair's_order": {"agree": 3, "disagree": 0}, "mean_difference": -0.01, "mean_absolute_difference_as_percent_of_the_mean_size": 4.4, "mean_absolute_difference_in_changes_between_members_as_percent_of_their_mean_size": 20.3}, "HSE06 against r²SCAN+rVV10": {"on_each_member's_sign": {"agree": 3, "disagree": 0}, "on_each_pair's_order": {"agree": 3, "disagree": 0}, "mean_difference": -0.51, "mean_absolute_difference_as_percent_of_the_mean_size": 21.7, "mean_absolute_difference_in_changes_between_members_as_percent_of_their_mean_size": 13.5}}}, {"quantity": "the energy to take off SiX₂(g), in eV", "methods_and_checks": ["r²SCAN+rVV10. Each value is one local removal from the lowest structure that a search found, with ligands from within 5 Å. What stays behind was only relaxed, so a value is an upper bound, and can jump by several eV between members with the atom that was within reach and how well its hole heals. All the methods share those structures, so their agreement doesn't make such a jump a trend in etching. None has been checked against a measurement. RPBE, rev-vdW-DF2 and HSE06 are single points on the r²SCAN+rVV10 structures and lattice, and of those only rev-vdW-DF2 has dispersion. The cell keeps the untreated lattice, so a modified layer can be strained. Energies have no zero-point, thermal or spin–orbit terms, and none is a barrier."], "members": [{"member": "F", "note": "Bonds cut: 1 Si–Si and 1 Si–F. It had 2 of its 2 ligands already.", "r²SCAN+rVV10": 2.31, "RPBE": 1.15, "rev-vdW-DF2": 1.78, "HSE06": 1.76}, {"member": "Cl", "note": "Bonds cut: 1 Si–Si and 1 Si–Cl. It had 2 of its 2 ligands already.", "r²SCAN+rVV10": 1.62, "RPBE": 0.63, "rev-vdW-DF2": 1.35, "HSE06": 1.1}, {"member": "Br", "note": "Bonds cut: 1 Si–Si and 1 Si–Br. It had 2 of its 2 ligands already.", "r²SCAN+rVV10": 1.95, "RPBE": 0.94, "rev-vdW-DF2": 1.67, "HSE06": 1.41}], "agreement": {"margin": 0.03, "all methods": {"on_each_member's_sign": {"agree": 3, "disagree": 0}, "on_each_pair's_order": {"agree": 3, "disagree": 0}}, "RPBE against r²SCAN+rVV10": {"on_each_member's_sign": {"agree": 3, "disagree": 0}, "on_each_pair's_order": {"agree": 3, "disagree": 0}, "mean_difference": -1.05, "mean_absolute_difference_as_percent_of_the_mean_size": 53.7, "mean_absolute_difference_in_changes_between_members_as_percent_of_their_mean_size": 24.6}, "rev-vdW-DF2 against r²SCAN+rVV10": {"on_each_member's_sign": {"agree": 3, "disagree": 0}, "on_each_pair's_order": {"agree": 3, "disagree": 0}, "mean_difference": -0.36, "mean_absolute_difference_as_percent_of_the_mean_size": 18.4, "mean_absolute_difference_in_changes_between_members_as_percent_of_their_mean_size": 37.7}, "HSE06 against r²SCAN+rVV10": {"on_each_member's_sign": {"agree": 3, "disagree": 0}, "on_each_pair's_order": {"agree": 3, "disagree": 0}, "mean_difference": -0.537, "mean_absolute_difference_as_percent_of_the_mean_size": 27.4, "mean_absolute_difference_in_changes_between_members_as_percent_of_their_mean_size": 4.3}}}, {"quantity": "the energy to take off SiX₄(g), in eV", "methods_and_checks": ["r²SCAN+rVV10. Each value is one local removal from the lowest structure that a search found, with ligands from within 5 Å. What stays behind was only relaxed, so a value is an upper bound, and can jump by several eV between members with the atom that was within reach and how well its hole heals. All the methods share those structures, so their agreement doesn't make such a jump a trend in etching. None has been checked against a measurement. RPBE, rev-vdW-DF2 and HSE06 are single points on the r²SCAN+rVV10 structures and lattice, and of those only rev-vdW-DF2 has dispersion. The cell keeps the untreated lattice, so a modified layer can be strained. Energies have no zero-point, thermal or spin–orbit terms, and none is a barrier."], "members": [{"member": "F", "note": "Bonds cut: 1 Si–Si and 1 Si–F. It had 3 of its 4 ligands, and took 1 from other atoms.", "r²SCAN+rVV10": 2.16, "RPBE": 1.24, "rev-vdW-DF2": 2.08, "HSE06": 1.65}, {"member": "Cl", "note": "Bonds cut: 1 Si–Cl and 1 Si–Si. It had 3 of its 4 ligands, and took 1 from other atoms.", "r²SCAN+rVV10": 1.27, "RPBE": -0.17, "rev-vdW-DF2": 1.39, "HSE06": 0.51}, {"member": "Br", "note": "Bonds cut: 1 Si–Si and 1 Si–Br. It had 3 of its 4 ligands, and took 1 from other atoms.", "r²SCAN+rVV10": 0.82, "RPBE": -0.64, "rev-vdW-DF2": 1.01, "HSE06": 0.08}], "agreement": {"margin": 0.03, "all methods": {"on_each_member's_sign": {"agree": 1, "disagree": 2}, "on_each_pair's_order": {"agree": 3, "disagree": 0}}, "RPBE against r²SCAN+rVV10": {"on_each_member's_sign": {"agree": 1, "disagree": 2}, "on_each_pair's_order": {"agree": 3, "disagree": 0}, "mean_difference": -1.27, "mean_absolute_difference_as_percent_of_the_mean_size": 89.9, "mean_absolute_difference_in_changes_between_members_as_percent_of_their_mean_size": 40.3}, "rev-vdW-DF2 against r²SCAN+rVV10": {"on_each_member's_sign": {"agree": 3, "disagree": 0}, "on_each_pair's_order": {"agree": 3, "disagree": 0}, "mean_difference": 0.0767, "mean_absolute_difference_as_percent_of_the_mean_size": 9.2, "mean_absolute_difference_in_changes_between_members_as_percent_of_their_mean_size": 20.1}, "HSE06 against r²SCAN+rVV10": {"on_each_member's_sign": {"agree": 3, "disagree": 0}, "on_each_pair's_order": {"agree": 3, "disagree": 0}, "mean_difference": -0.67, "mean_absolute_difference_as_percent_of_the_mean_size": 47.3, "mean_absolute_difference_in_changes_between_members_as_percent_of_their_mean_size": 18.7}}}]}